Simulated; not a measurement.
{"formula": "AlNbO4", "space_group": "C2/m", "property": "spin–orbit splittings at the band edges", "method": {"name": "r²SCAN with spin–orbit coupling", "program": "dft", "known_error": "In our tests on 11 semiconductors with no atom heavier than tellurium, r²SCAN's split-off energies were typically 5% under the measured ones (in Carrier and Wei, arXiv:cond-mat/0403409), while its gaps are usually too narrow, and its spin splittings have had only one test against measurement (Sakano et al., arXiv:1205.3005)."}, "notes": ["The bands, and so the gap, were made self-consistent with spin–orbit coupling, with no atom moved.", "The crystal has an inversion, which with time reversal keeps every level twofold, so no band's spins are split.", "Coordinates of k are in the reciprocal axes of the conventional cell.", "The remaining notes are on the crystal's structure and ground state.", "A crystal with this formula and space group has been made, but this one began from another, predicted structure, and needn't have the same arrangement of atoms.", "In a wide-gap oxide of Ti, V, Nb, Ta, Mo or W, the gap in r²SCAN is typically 0 to 15% below the measured edge of absorption, by our tests."], "caution": "The crystal's structure or ground state is in some doubt; see the notes after the results.", "values": {"r²SCAN_gap_without_the_coupling_eV": 3.55, "r²SCAN_gap_with_the_coupling_eV": 3.55, "valence_top_at": "near k = (1, 0.17, −0.5)", "conduction_bottom_at": "zone-boundary point k = (0, 0, 0.5)", "valence_spin_splitting_meV": 0, "valence_spin_splitting_coefficient_α_eV_Å": 0, "conduction_spin_splitting_meV": 0, "conduction_spin_splitting_coefficient_α_eV_Å": 0}, "structure": {"cell": {"a": 11.828, "b": 3.769, "c": 6.611, "beta": 105.91}, "sites": [["Al", "4i", 0.0994, 0, 0.1814], ["Nb", "4i", 0.1905, 0, 0.7521], ["O", "4i", 0.0624, 0, 0.8778], ["O", "4i", 0.1291, 0, 0.4748], ["O", "4i", 0.2659, 0, 0.1721], ["O", "4i", 0.3651, 0, 0.8056]], "relaxed_in": "r²SCAN", "starting_structure": "a calculated one from the Materials Project"}, "ground_state": {"method": "r²SCAN", "program": "dft", "energy_above_hull_meV_per_atom": 51, "magnetic_order": "none"}, "notes_on_the_results": {"notes": ["Without the coupling, neither edge is a threefold level that lies clear of the other bands, so no split-off energy is given.", "The remaining notes are on the crystal's structure and ground state.", "The crystal lies 51 meV per atom above another structure of this formula, one from the Materials Project in space group C2/m too but with its atoms arranged differently."]}, "run_times": {"this_property": ["r²SCAN+SOC single point with band energies (12 atoms, 72 k-points, with a search for the band edges over many further k-points): 7 s on 16 vCPUs (AMD EPYC)."]}}